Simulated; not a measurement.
{"material": "A free film of monoclinic (P2₁/c) HfO2 with (-101) faces, 8 layers of cations thick, at +1.5% biaxial strain, bare", "series": ["A free film of monoclinic (P2₁/c) HfO2 with (-101) faces, 8 layers of cations thick, bare. What changes is the strain.", "A free film of HfO2 with faces that come from the fluorite cube's {110}, 8 layers of cations thick, at +1.5% biaxial strain, bare. What changes is the phase and its face.", "A free film of a compound in the phase monoclinic (P2₁/c) with (-101) faces, 8 layers of cations thick, at +1.5% biaxial strain, bare. What changes is the compound."], "method": "Plane-wave PAW DFT in VASP 6.6.1, with static nuclei and a 600 eV cutoff, on a neutral periodic film of Hf16O32 with 14 Å of vacuum and a dipole correction. It was cut from the crystal's r²SCAN+rVV10 structure (indexed on a cell of 5.087, 5.183 and 5.249 Å at 90.0°, 99.3° and 90.0°), with a face of 5.261 × 6.793 Å at 90.0°. Energies are on a 2×1 k-mesh that is shifted off Γ. Levels are on a 2×2 one with Γ, which can miss a band's edge, and so are HSE06's energies, as differences from r²SCAN+rVV10's. One-shot HSE06 is HSE06's energy and levels on r²SCAN+rVV10's orbitals, without self-consistency. There is no vibrational energy, substrate or electrode. The learned potential PET-MAD, with an electrostatic term of ours, relaxed 399 arrangements of a face on 2 cuts of the crystal, with the inside held, and then 27 whole films. It also relaxed 6 starts made from the forms that like films take at another thickness or strain, in a smaller cell or in a like compound. With steps from PET-MAD, r²SCAN+rVV10 relaxed 1 structure. No larger cell was searched, and no other phase unless this film or a like one fell into it. Every atom was free, with no symmetry. The other functionals' values are single points on that structure and on its crystal's. By our own marks, a film keeps its phase if at most a twentieth of its middle layers' bonds break, as few are new, and as vectors they lie within 0.42 Å of the crystal's on average. A bond that moves by over 1.2 Å counts as broken.", "known_errors": ["r²SCAN+rVV10's bare surface energies, as means over Wulff shapes, against 17 measured on oxides, nearly all by calorimetry on powders: 28% off on average (our mark is 25%), and 7 are too large in size; the changes between them are 79% off (mark 50%), and 37 of 49 go the right way. This missed our marks. The measurements disagree too: monoclinic ZrO2 has 3.45 J/m² by its heat of solution (Radha et al., 2009), and 1.93 by that of adsorbing water (Drazin and Castro, 2015).", "r²SCAN+rVV10's shifts of the outer atoms, against 18 from diffraction on TiO2, Al2O3, MgO and ZnO: 64% off on average (our mark is 40%), and 12 are too large in size; 16 of 18 have the right sign. This missed our marks.", "The crystals' ionisation energies in HSE06, one-shot or self-consistent, against 9 from photoemission on oxides and GaN: 7% off on average (our mark is 10%), and 3 are too large in size; the changes between them are 71% off (mark 50%), and 24 of 27 go the right way. This missed our marks.", "A search with twice the effort, from another seed, found a lower form, by over 0.02 J/m², in 0 of 40 bare films that keep their phase. The largest gain was 0.00 J/m², or 0% of their mean surface energy.", "The records give the forms so found, but a film with no such start may have missed as much.", "In PBEsol, Quantum ESPRESSO's energies for each area differ from VASP's by 1.1% on average, in 82 of our bare films.", "On average over the 348 of our bare HfO2 films that had both, one-shot HSE06 differs from self-consistent HSE06 by 0.3% in the energy for each area, +0.05 eV (+0.6%) in the ionisation energy and +0.13 eV (+2.5%) in the gap.", "Another code, our DFT code, with its own PAW files, puts the polar, antipolar and tetragonal crystals' r²SCAN+rVV10 energies over the monoclinic's within 2.1 meV per cation of VASP's, and within 3.5%."], "thickness_at_the_crystal's_density_nm": 1.55, "r²SCAN+rVV10_phase": "Of the 78 bonds that its middle has as cut, it has broken 0, and it has made 0 new. As vectors they lie 0.17 Å from the crystal's. The coordination there is 6.9. So it keeps its phase.", "energies": {"about": "The film's energy over that of its crystal under the same strain, for the area of its two faces, so it's their mean.", "surface_energy_J_per_m2": {"r²SCAN+rVV10": 1.757, "r²SCAN": 1.555, "PBEsol": 1.415, "LDA": 1.573, "one-shot HSE06": 1.425, "HSE06": 1.42, "spread_as_percent_of_the_main_value": 19}, "the_compound's_usual_phase": "monoclinic (P2₁/c)", "the_film's_energy_over_that_phase's_crystal_meV_per_cation": {"r²SCAN+rVV10": 508.8, "r²SCAN": 449.1, "PBEsol": 414.7, "LDA": 477.0, "one-shot HSE06": 418.3, "HSE06": 417.4}, "its_own_crystal's_part_of_that_meV_per_cation": {"r²SCAN+rVV10": 18.9, "r²SCAN": 15.6, "PBEsol": 20.1, "LDA": 38.3, "one-shot HSE06": 21.1, "HSE06": 21.4}}, "r²SCAN+rVV10_stress": {"about": "The film's stress beyond its crystal's, as the mean of its two faces. It's positive where a face would shrink, and x is along the cell's first axis.", "surface_stress_N_per_m": {"xx": -4.44, "yy": 1.61, "xy": -0.02}, "the_crystal's_own_GPa": {"xx": 6.15, "yy": 5.71, "xy": 0.01}}, "levels_eV": {"the_top's_vacuum_over_the_bottom's": {"r²SCAN+rVV10": 0.0, "r²SCAN": 0.0, "PBEsol": 0.0, "LDA": 0.0, "HSE06": 0.0}, "about_the_edges": "Against the vacuum beside each face. The film's own edges are its last filled and first empty levels, wherever in the film they lie. The crystal's edges are those of the bulk, placed by the mean potential at the middle layers' cations, so they leave out surface states and confinement.", "the_film's_own_edges": {"r²SCAN+rVV10": {"top": {"ionisation_energy": 6.64, "electron_affinity": 1.88}, "bottom": {"ionisation_energy": 6.64, "electron_affinity": 1.88}, "gap": 4.76}, "one-shot HSE06": {"top": {"ionisation_energy": 7.4, "electron_affinity": 1.42}, "bottom": {"ionisation_energy": 7.4, "electron_affinity": 1.42}, "gap": 5.98}, "HSE06": {"top": {"ionisation_energy": 7.33, "electron_affinity": 1.51}, "bottom": {"ionisation_energy": 7.33, "electron_affinity": 1.51}, "gap": 5.82}}, "the_crystal's_edges": {"r²SCAN+rVV10": {"top": {"ionisation_energy": 6.64, "electron_affinity": 1.98}, "bottom": {"ionisation_energy": 6.64, "electron_affinity": 1.98}, "gap": 4.66}, "one-shot HSE06": {"top": {"ionisation_energy": 7.37, "electron_affinity": 1.51}, "bottom": {"ionisation_energy": 7.37, "electron_affinity": 1.51}, "gap": 5.87}, "HSE06": {"top": {"ionisation_energy": 7.3, "electron_affinity": 1.54}, "bottom": {"ionisation_energy": 7.3, "electron_affinity": 1.54}, "gap": 5.76}}}, "r²SCAN+rVV10_structure": {"about": "Coordinations are Hoppe's effective ones, with their weighted bond lengths. An anion's charge is Bader's, with its hydrogens'. A face's anions are those down to 1.2 Å under its outer layer of cations.", "space_group_within_0.05_A": "P2_1", "its_cut_leaves_two_like_faces": true, "the_crystal": {"coordination": 6.7, "bond_A": 2.135, "bader_charge_e": 2.66, "anions": ["4 O on 3 cations at 2.09 Å, -1.31 e", "4 O on 4 cations at 2.20 Å, -1.35 e"]}, "layers_of_cations_from_the_top": {"coordination": [4.8, 6.7, 7.0, 6.8, 6.8, 7.0, 6.7, 4.8], "bond_A": [2.034, 2.132, 2.16, 2.133, 2.133, 2.16, 2.132, 2.034], "bader_charge_e": [2.57, 2.64, 2.66, 2.66, 2.66, 2.66, 2.64, 2.57]}, "spacings_between_them_A": [1.684, 1.823, 1.968, 1.857, 1.968, 1.822, 1.685], "their_changes_from_the_crystal's_percent": [-12.9, -5.7, 1.7, -4.0, 1.8, -5.8, -12.9], "each_face's_anions_and_any_foreign_ones_inside": {"top": ["1 O on 2 cations at 2.00 Å, -1.29 e", "3 O on 3 cations at 2.10 Å, -1.30 e"], "bottom": ["1 O on 2 cations at 2.00 Å, -1.29 e", "3 O on 3 cations at 2.10 Å, -1.30 e"]}, "cell_A": [[5.261, 0.0, 0.0], [0.0, 6.793, 0.0], [0.0, 0.0, 28.7]], "fractional_positions": {"O": "0.0160 0.8177 0.7568; 0.7562 0.3568 0.7372; 0.2277 0.3114 0.7266; 0.6060 0.0414 0.7010; 0.7262 0.6346 0.6728; 0.0955 0.9665 0.6685; 0.2546 0.5878 0.6652; 0.8750 0.3153 0.6394; 0.3995 0.1693 0.6235; 0.7544 0.8851 0.6032; 0.2388 0.8163 0.5909; 0.6410 0.5607 0.5682; 0.1367 0.4064 0.5652; 0.7456 0.1463 0.5389; 0.2608 0.0807 0.5282; 0.8616 0.8205 0.5015; 0.3614 0.6585 0.4984; 0.7608 0.3982 0.4717; 0.2457 0.3326 0.4611; 0.6366 0.0724 0.4348; 0.1407 0.9181 0.4317; 0.7386 0.6626 0.4091; 0.2545 0.5939 0.3968; 0.8997 0.3096 0.3765; 0.3751 0.1638 0.3605; 0.7544 0.8911 0.3348; 0.5957 0.5123 0.3315; 0.2262 0.8444 0.3272; 0.1058 0.4376 0.2990; 0.7278 0.1677 0.2734; 0.2561 0.1223 0.2628; 0.5157 0.6614 0.2432", "Hf": "0.9642 0.0793 0.7254; 0.0032 0.5681 0.7209; 0.5207 0.3420 0.6770; 0.4595 0.8632 0.6519; 0.9576 0.5973 0.6070; 0.0428 0.1137 0.5948; 0.5383 0.8574 0.5399; 0.4629 0.3646 0.5248; 0.9629 0.1143 0.4752; 0.0382 0.6215 0.4601; 0.5427 0.3652 0.4052; 0.4575 0.8817 0.3929; 0.9596 0.6160 0.3481; 0.0206 0.1371 0.3230; 0.5031 0.9111 0.2791; 0.4641 0.3998 0.2746"}}, "run_times": ["a crystal's r²SCAN+rVV10 relaxation in VASP, with steps from PET-MAD, 3 runs (12 to 24 atoms): 415 to 482 s each on 16 vCPUs (AMD EPYC).", "a crystal's r²SCAN+rVV10 relaxation in VASP, with steps from PET-MAD, 7 runs (12 atoms): 264 to 519 s each on 8 vCPUs (AMD EPYC).", "a search of the faces with the learned potential PET-MAD, 3 runs (48 atoms): 110 to 305 s each on 16 vCPUs (AMD EPYC, Intel Xeon).", "a film's r²SCAN+rVV10 relaxation in VASP, with steps from PET-MAD (48 atoms): 448 s on 16 vCPUs (Intel Xeon).", "relaxations with the learned potential PET-MAD, 2 runs (48 atoms): 27 to 43 s each on 8 vCPUs (AMD EPYC, Intel Xeon).", "a film's single points in VASP, in r²SCAN+rVV10, r²SCAN, PBEsol and the LDA, with Bader's charges by critic2 (48 atoms): 513 s on 16 vCPUs (Intel Xeon).", "a film's one-shot HSE06 single point in VASP, after one in r²SCAN+rVV10 (48 atoms): 838 s on 16 vCPUs (AMD EPYC).", "a film's HSE06 single point in VASP, after one in r²SCAN+rVV10 (48 atoms): 2,841 s on 32 vCPUs (AMD EPYC).", "a crystal's single points in VASP, in r²SCAN+rVV10, r²SCAN, PBEsol and the LDA, with Bader's charges by critic2, 2 runs (12 atoms): 165 to 168 s each on 8 vCPUs (Intel Xeon).", "a crystal's one-shot HSE06 single point in VASP, after one in r²SCAN+rVV10, 3 runs (12 atoms): 103 to 137 s each on 8 vCPUs (AMD EPYC, Intel Xeon).", "a crystal's HSE06 single point in VASP, after one in r²SCAN+rVV10, 2 runs (12 atoms): 678 to 998 s each on 16 vCPUs (AMD EPYC).", "a crystal's single points in VASP, in r²SCAN+rVV10, r²SCAN, PBEsol and the LDA, with Bader's charges by critic2 (12 atoms): 176 s on 16 vCPUs (AMD EPYC).", "a crystal's HSE06 single point in VASP, after one in r²SCAN+rVV10 (12 atoms): 583 s on 32 vCPUs (AMD EPYC)."]}